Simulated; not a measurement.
{"formula": "Rb2Cd(SeO3)2", "space_group": "R-3m", "property": "orbital make-up of the electronic states", "method": {"name": "r²SCAN, with Löwdin's projections of the states", "program": "our DFT code", "known_error": "In our tests on 61 crystals, our DFT code and VASP agreed within 0.05 eV on a centre and 1 point on a share nine times in ten, but another choice of orbitals often changes a share by 10 to 60% of itself, and typically moves a centre by 0.1 eV, or by 0.3 for an early metal's d and 0.7 for a metal's p."}, "notes": ["Our DFT code projects the states on free atoms' orbitals, made orthogonal by Löwdin's method, and our own script averages over energy, so counts and shares are approximate.", "A shell's centre is the mean energy of the middle 80% of its filled states, over all its element's atoms, and its marks are the means around their 10% and 90% points. Its count includes its share of the bonds, so a formally empty shell has one too.", "What a shell has below the lowest energy that is counted, as in the 2s bands of N, O and F, is left out, so its count can be short.", "In our tests against measurement (in arXiv:1505.05245 and arXiv:2007.11150), r²SCAN put the d states of Zn and Cd 1.6 to 3.2 eV too high.", "Energies are from the valence-band top, and states are counted down to −12 eV, or −17 for Rb 4p and Cd 4d. A shell may have gaps between its marks, so its centre is a mean and needn't be a level. Weight in a distant band can pull a mark far out, and the centre too.", "The shares of the highest filled and the lowest empty state are means over any states that are degenerate with them. Those within 0.3 eV can differ, since a flatter band nearby can outweigh that state.", "These states are calculated without spin–orbit coupling, which would split Rb 4p and Se 4p.", "The remaining notes are on the crystal's structure and ground state.", "The gap in r²SCAN is typically 20 to 30% too narrow, by our tests."], "caution": "Some of these results are doubtful; see the notes after them.", "values": {"filled_shells": {"Rb 4p": {"electrons_per_atom": 6.0, "centre_eV": -8.9, "lower_mark_eV": -9.3, "upper_mark_eV": -8.6}, "Cd 4d": {"electrons_per_atom": 10.0, "centre_eV": -6.13, "lower_mark_eV": -6.5, "upper_mark_eV": -4.3}, "Se 4p": {"electrons_per_atom": 2.2, "centre_eV": -4.41, "lower_mark_eV": -6.6, "upper_mark_eV": -0.9}, "O 2p": {"electrons_per_atom": 5.0, "centre_eV": -2.16, "lower_mark_eV": -5.7, "upper_mark_eV": -0.3}}, "shares_within_0.3_eV_of_the_valence_band_top_percent": {"O 2p": 74, "Se 4p": 11, "Cd 4d": 2, "the rest": 14}, "shares_within_0.3_eV_of_the_conduction_band_bottom_percent": {"Se 4p": 20, "O 2p": 7, "the rest": 73}, "shares_of_the_highest_filled_state_percent": {"O 2p": 75, "Se 4p": 11, "Cd 4d": 2, "the rest": 13}, "shares_of_the_lowest_empty_state_percent": {"Se 4p": 19, "O 2p": 1, "the rest": 80}}, "structure": {"cell": {"a": 5.756, "c": 19.718}, "sites": [["Rb", "6c", 0, 0, 0.1968], ["Cd", "3a", 0, 0, 0], ["Se", "6c", 0, 0, 0.3732], ["O", "18h", 0.1546, 0.8454, 0.5903]], "relaxed_in": "r²SCAN", "starting_structure": "a measured one from the Crystallography Open Database"}, "ground_state": {"method": "r²SCAN", "program": "our DFT code", "energy_above_hull_meV_per_atom": 0, "magnetic_order": "none"}, "notes_on_the_results": {"notes": ["The highest energy at which Rb 4p holds most of the states is −8.49 eV, and the next band begins 1.90 eV above that.", "The rest of the states lies in shells that aren't named, such as most elements' outer s, or in no orbital, as between the atoms. At the conduction-band bottom it is so large that the named shells are a poor description. Most metals' empty p shells aren't projected on, so their neighbours' counts and shares take in part of that weight."]}, "run_times": {"this_property": ["Our DFT code, r²SCAN single point with density of states (11 atoms, 5×5×5 k-mesh, 12×12×12 k-mesh for the density of states): 13 s on 16 vCPUs (AMD EPYC)."]}}